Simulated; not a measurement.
{"formula": "Ba3IrPt", "space_group": "R-3m", "property": "plasma frequency and Fermi velocity", "method": {"name": "r²SCAN+rVV10", "program": "The DFT code and BoltzTraP2 26.3.1", "known_error": "In our tests on 28 metals, its plasma frequencies missed the measured ones by 13% in the median and were mostly too high, most of all in the magnets Fe and FeSn, at 1.7 and 2.6 times the measured."}, "notes": ["BoltzTraP2 interpolated the bands from 3136 irreducible k-points. The sums over the Fermi surface are at 300 K, without spin–orbit coupling. The plasma frequency is Drude's, unscreened. All electrons are taken to have one mean free path λ, which isn't calculated. Correlations that make electrons heavier are left out.", "These are the figures of the magnetic order that is given, and can change much with that order.", "The remaining notes are on the crystal's structure and ground state.", "The magnetic orders were compared without spin–orbit coupling, which is strong on Ir, and can change which is lowest.", "r²SCAN+rVV10 can give a metal moments that are too large, or that the real one lacks, and can choose the wrong order."], "caution": "The crystal's structure or ground state is in some doubt; see the notes after the results.", "structure": {"cell": {"a": 4.431, "c": 71.975}, "sites": [["Ba", "6c", 0, 0, 0.029], ["Ba", "6c", 0, 0, 0.1375], ["Ba", "6c", 0, 0, 0.2438], ["Ir", "6c", 0, 0, 0.3333], ["Pt", "6c", 0, 0, 0.4469]], "relaxed_in": "r²SCAN+rVV10", "starting_structure": "a calculated one, made by putting other elements into a structure from the Materials Project or the Crystallography Open Database and relaxing it with the learned potential PET-OMat"}, "values": {"plasma_frequency_eV": 2.28, "rms_fermi_velocity_1e5_m_per_s": 3.92, "resistivity_times_mean_free_path_1e-16_ohm_m2": 39.7, "lowest_plasma_frequency_eV": 0.95, "highest_plasma_frequency_eV": 2.71, "resistivity_times_mean_free_path_along_best_axis_1e-16_ohm_m2": 28.3, "resistivity_times_mean_free_path_along_worst_axis_1e-16_ohm_m2": 207, "spin_polarisation_of_current_percent": -6}, "ground_state": {"method": "r²SCAN+rVV10", "program": "dft", "energy_above_hull_meV_per_atom": 23, "magnetic_order": "ferromagnetic", "kind_of_order_is_decided_in_this_method": false}, "notes_on_the_results": {"notes": ["The plasma frequency is 2.71 eV in the ab plane and 0.95 along c, with a root mean square of 2.28.", "The resistivity times λ is 28.3 × 10⁻¹⁶ Ω m² in the ab plane and 207 along c, with a harmonic mean of 39.7.", "The mean plasma frequency is 1.57 eV for the majority spin and 1.65 eV for the minority spin, which add in squares. In these sums the two spins have 0.18 and 0.34 states per eV and atom, with root-mean-square velocities of 4.55 and 3.54 × 10⁵ m/s. With one relaxation time, the current's spin polarisation is 6%, in favour of the minority spin.", "The remaining notes are on the crystal's structure and ground state.", "The magnetic order is undecided, since the lowest states are too close to rank with confidence."]}, "run_times": {"this_property": ["r²SCAN+rVV10 single point with band energies, 16 runs (10 atoms, 242 k-points, spin-polarised): from 31 s (bands at 30 k-points) to 3.0 min (bands at 627 k-points) on 16 vCPUs (AMD EPYC), summing to 28 min.", "BoltzTraP2, band interpolation and Boltzmann transport, 6 runs (10 atoms): from 4 s (15 bands, 30 irreducible k-points) to 79 s (16 bands, 3,136 irreducible k-points) on 4 vCPUs (AMD EPYC), summing to 1.9 min.", "Together these used 7.7 vCPU-hours."]}}